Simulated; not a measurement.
{"property": "hyperfine couplings of a paramagnetic defect, as ESR and ENDOR would see them", "host": "hafnon, HfSiO₄", "formula": "HfSiO4", "defect": "Al on a site of Si next to Ti on a site of Hf", "symbol": "Al_Si–Ti_Hf", "charge": 0, "spin_S": "1/2", "method": "Every coupling is calculated by DFT, and not measured, in the plane-wave PAW program VASP 6.6.1 (a patched build), with the tensors as in Szász, Hornos, Marsman and Gali (Phys. Rev. B 88, 075202). Each is under its method's name: the screened hybrid HSE06; DD-PBE0, an unscreened hybrid with a share of 1/ε∞ = 0.269 of exact exchange (with ε∞ from r²SCAN in our DFT code); the meta-GGA r²SCAN; or the GGA PBEsol. With less exact exchange a trapped carrier tends to spread further. The cell has 180 sites, on r²SCAN's lattice from our DFT code, with the Γ point alone, a cutoff of 400 eV and the PAW files Al_GW, Hf_sv, O, Si_GW and Ti_sv. The starting structure and the spin came from an earlier search over sites, shapes and spins, in r²SCAN and HSE06 in our DFT code. HSE06 relaxed it at that spin, aiming at forces under 0.05 eV/Å. Each method was then made self-consistent at that one structure and spin, from HSE06's orbitals. The contact term includes VASP's perturbative term for the core's polarisation at O and Ti, which VASP finds with a GGA's potential in every method. It leaves out the frozen core's polarisation at Al, Hf and Si. No quadrupole coupling is given for Hf, as the field gradient there depends too much on the PAW file or on spin–orbit coupling. The calculation is scalar-relativistic, with no spin–orbit coupling, and so has no g shift and no orbital term. It has no vibrations either. Nuclear spins, moments and abundances are from EasySpin's table, after Stone (IAEA INDC(NDS)-0658 and 0650).", "lab_check": "For nuclei other than transition-metal guests' own, the method passed its check against 73 measured couplings of 45 centres: HSE06's median error in a coupling's size was 7%, with 65 within 30%. DD-PBE0's was 7%, r²SCAN's 10% and PBEsol's 19%. HSE06's median error in 16 measured quadrupole couplings' sizes was 8%, and 58 of 71 centres had the point group of their source's model. Signs weren't checked, and many of the measured values were read from abstracts or from others' tables. Another 8 measured centres have no finished calculation.", "known_error": "In tests in HSE06 on a few centres, the largest coupling of the atom with the most spin changed by up to 7% in a cell twice as large (5 centres, in SiC, AlN, Si₃N₄ and HfO₂), by up to 3% with a higher cutoff and finer grids (9 centres), and by under 1% when relaxed further (10). In the first two of those tests, weaker couplings changed by up to 11% and 6%. All of those were at the Γ point. For five more centres in smaller cells of InGaZnO₄, In₂O₃ and ZnO, three of them at a mean-value point, the higher cutoff and finer grids changed none by over 4%. In narrower gaps the spin reaches further, and the errors are larger: for Se⁺ in Si, in PBEsol, 512 sites on a mesh changed the nearest Si's coupling by about 20%, and a weaker one by over a factor of two. Each PAW file was tested on a few small radicals or free ions, against all-electron X2C in PySCF in the same functional, with the coupling's operator by our own code. Each isotope below has VASP's error in a for the worst test with s-like spin, and for the worst with pure p or d spin, whose a comes from polarisation alone, where there was such a test. Those errors are percentages of the all-electron HSE06 value, and a positive one lies on the side away from zero. With p or d spin, much of r²SCAN's and PBEsol's difference from HSE06 in a is this error in the core's treatment, so b and the atoms' spins compare the functionals more fairly. The field gradients weren't tested in that way. Quadrupole couplings of B, Zn, Ga, Ge and In may be somewhat off. Searching 61 defects again, with three times the random moves, found a lower state at 7 of their 183 stable charges (4%).", "definitions": "Couplings are for H = S·A·I, with the state's whole spin S, and include the sign of the isotope's magnetic moment. The isotropic part a is the contact term. The axial part b is half of the dipolar principal value of largest size, so an axial tensor has a + 2b along its axis and a − b across it. At g = 2, 28.0 MHz splits a line by 1 mT. Vzz is the electric field gradient's principal value of largest size, and η is |Vxx − Vyy|/|Vzz|. In the methods other than HSE06, b and Vzz are from the principal values whose axes lie nearest to HSE06's. An atom's spin is the net spin, in electrons, of all the space that is nearer to it than to any other atom, so a vacancy's is shared among its neighbours. The parts by angular momentum are those within its PAW sphere, which misses much of a diffuse orbital and can take in some of a neighbour's. Places are in Å from the defect's middle. They and the axes are in the Cartesian frame of the primitive cell below. A small v is a vacancy.", "notes": ["The quadrupole coupling of Al may be somewhat too small, through its PAW file."], "structure_in_HSE06": {"in_words": "One Al lies on a 4-fold site of Si, with 4 O at 1.70 to 1.83 Å. One Ti lies on an 8-fold site of Hf, with 8 O at 1.93 to 2.31 Å. Those two atoms are 3.86 Å apart.", "atoms_as_element_x_y_z_spin": ["Al 1.76 0.00 0.79 0.00", "Ti -1.76 0.00 -0.79 -0.02", "O 1.68 1.26 1.93 0.01", "O 1.69 -1.27 1.93 0.01", "O 2.90 0.00 -0.48 0.01", "O 0.32 0.00 -0.33 0.87", "O -3.64 0.01 -0.34 0.00", "O -1.61 1.97 -1.17 0.01", "O -1.61 -1.97 -1.17 0.01", "O -2.80 0.00 -2.61 0.00", "O -1.62 -1.20 1.11 0.02", "O -1.62 1.20 1.11 0.02", "O -0.38 0.00 -2.64 0.00", "Si -1.59 0.00 -3.71 0.00", "Hf 1.68 0.00 3.73 0.00"]}, "spin_on_all_atoms_by_element": {"HSE06": {"Al": 0.0, "Hf": -0.01, "O": 1.04, "Si": 0.0, "Ti": -0.02}, "DD-PBE0": {"Al": 0.0, "Hf": -0.01, "O": 1.04, "Si": 0.0, "Ti": -0.02}, "r²SCAN": {"Al": -0.01, "Hf": -0.01, "O": 1.05, "Si": 0.0, "Ti": -0.03}, "PBEsol": {"Al": -0.01, "Hf": -0.02, "O": 1.05, "Si": -0.01, "Ti": -0.02}}, "isotopes": {"²⁷Al": {"I": "5/2", "γ/2π_MHz/T": 11.103, "Q_barn": 0.1466, "natural_abundance_percent": 100.0, "tests_on_radicals": {"with s-like spin": {"all_electron_a_in_HSE06_MHz": 640, "VASP's_error_percent": {"HSE06": -1, "r²SCAN": -5, "PBEsol": 0}}, "with pure p spin": {"all_electron_a_in_HSE06_MHz": -118, "VASP's_error_percent": {"HSE06": 4, "r²SCAN": 11, "PBEsol": -4}}, "VASP's_error_in_b_in_HSE06_percent": 0}}, "⁴⁷Ti": {"I": "5/2", "γ/2π_MHz/T": -2.404, "Q_barn": 0.302, "natural_abundance_percent": 7.44, "tests_on_radicals": {"with pure d spin": {"all_electron_a_in_HSE06_MHz": 54.8, "VASP's_error_percent": {"HSE06": 21, "r²SCAN": -7}}, "with s-like spin": {"all_electron_a_in_HSE06_MHz": -40.1, "VASP's_error_percent": {"HSE06": -18, "r²SCAN": 28, "PBEsol": -20}}, "VASP's_error_in_b_in_HSE06_percent": 6}}, "¹⁷O": {"I": "5/2", "γ/2π_MHz/T": -5.774, "Q_barn": -0.0256, "natural_abundance_percent": 0.038, "tests_on_radicals": {"with s-like spin": {"all_electron_a_in_HSE06_MHz": -275, "VASP's_error_percent": {"HSE06": 3, "r²SCAN": 15, "PBEsol": 6}}, "with pure p spin": {"all_electron_a_in_HSE06_MHz": -58.8, "VASP's_error_percent": {"HSE06": 5, "r²SCAN": 69, "PBEsol": 19}}, "VASP's_error_in_b_in_HSE06_percent": 2}}, "¹⁷⁷Hf": {"I": "7/2", "γ/2π_MHz/T": 1.728, "Q_barn": 3.37, "natural_abundance_percent": 18.6, "tests_on_radicals": {"with pure d spin": "none", "with s-like spin": {"all_electron_a_in_HSE06_MHz": 511, "VASP's_error_percent": {"HSE06": 10, "r²SCAN": 10, "PBEsol": 12}}, "VASP's_error_in_b_in_HSE06_percent": -7}}, "²⁹Si": {"I": "1/2", "γ/2π_MHz/T": -8.465, "natural_abundance_percent": 4.6832, "tests_on_radicals": {"with s-like spin": {"all_electron_a_in_HSE06_MHz": -416, "VASP's_error_percent": {"HSE06": 1, "r²SCAN": -5, "PBEsol": 2}}, "with pure p spin": {"all_electron_a_in_HSE06_MHz": -145, "VASP's_error_percent": {"HSE06": 3, "r²SCAN": -15, "PBEsol": 8}}, "VASP's_error_in_b_in_HSE06_percent": -1}}}, "about_the_shells": "No symmetry was imposed on the runs. The approximate point group has those of the crystal's operations that keep the nearby atoms within 0.07 Å (0.2 Å in a flexible network, if its bonds match), and the main spins and their couplings within 15%, in HSE06 or on a mesh if one was run. Spins and tensors are averaged over it, since the supercell and its k-point often have less symmetry than the defect. Where they split like nuclei by more than that, the group found is too low. A shell is the nuclei of one element that lie about as far from the defect's middle and whose principal values match within about 5% of the largest, by symmetry or by chance. Its values are their mean, and its place, neighbours and axis are those of one of them. Only the defect's own atoms, those with the most spin and the most strongly coupled are given, and none that lies nearly as close to the defect's image in the next cell. The values are for one frozen structure, whose spin can be gathered on fewer atoms than ESR finds. A real centre that hops or tunnels between like distortions shows their average, and one on another of the host's sites may differ.", "approximate_point_group": "Cs", "shells": [{"nucleus": "²⁷Al", "count": 1, "role": "the defect's own", "place_Å": "1.76 0.00 0.79", "from_the_nearest_atom_with_the_most_spin_Å": 1.83, "neighbours": "4 O at 1.70 to 1.83 Å", "spin_on_each_atom": {"HSE06": -0.004, "DD-PBE0": -0.004, "r²SCAN": -0.007, "PBEsol": -0.005}, "spin_in_its_sphere_in_HSE06": {"s": -0.002, "p": -0.005, "d": 0.001}, "isotropic_a_MHz": {"HSE06": -21.1, "DD-PBE0": -21.1, "r²SCAN": -22.3, "PBEsol": -18.3}, "axial_b_MHz": {"HSE06": 1.46, "DD-PBE0": 1.46, "r²SCAN": 1.21, "PBEsol": 0.9}, "principal_values_in_HSE06_MHz": [-22.9, -22.3, -18.2], "axis_of_b_in_HSE06": "0.70 0.00 0.72", "quadrupole_coupling_eQVzz/h_MHz": {"HSE06": 13.1, "DD-PBE0": 13.3, "r²SCAN": 11.9, "PBEsol": 10.9}, "η_in_HSE06": 0.9}, {"nucleus": "⁴⁷Ti", "count": 1, "role": "the defect's own", "place_Å": "-1.76 0.00 -0.79", "from_the_nearest_atom_with_the_most_spin_Å": 2.12, "neighbours": "8 O at 1.93 to 2.31 Å", "spin_on_each_atom": {"HSE06": -0.024, "DD-PBE0": -0.023, "r²SCAN": -0.027, "PBEsol": -0.022}, "spin_in_its_sphere_in_HSE06": {"s": -0.001, "p": -0.002, "d": -0.023}, "isotropic_a_MHz": {"HSE06": 2.9, "DD-PBE0": 2.98, "r²SCAN": 4.24, "PBEsol": 1.59}, "core's_part_of_a_in_HSE06_MHz": -1.26, "axial_b_MHz": {"HSE06": -0.1, "DD-PBE0": -0.09, "r²SCAN": -0.14, "PBEsol": -0.09}, "principal_values_in_HSE06_MHz": [3.09, 2.9, 2.71], "quadrupole_coupling_eQVzz/h_MHz": {"HSE06": 24.8, "DD-PBE0": 24.9, "r²SCAN": 27.9, "PBEsol": 28.4}, "η_in_HSE06": 0.28}, {"nucleus": "¹⁷O", "count": 1, "role": "the one with the most spin in HSE06", "place_Å": "0.32 0.00 -0.34", "neighbours": "1 Al at 1.83 Å, 1 Ti at 2.12 Å and 1 Hf at 2.41 Å", "spin_on_each_atom": {"HSE06": 0.874, "DD-PBE0": 0.886, "r²SCAN": 0.749, "PBEsol": 0.534}, "spin_in_its_sphere_in_HSE06": {"s": 0.013, "p": 0.693}, "isotropic_a_MHz": {"HSE06": -50.9, "DD-PBE0": -52.4, "r²SCAN": -90.8, "PBEsol": -21.1}, "core's_part_of_a_in_HSE06_MHz": 109, "axial_b_MHz": {"HSE06": -128, "DD-PBE0": -130, "r²SCAN": -111, "PBEsol": -77.1}, "principal_values_in_HSE06_MHz": [-308, 78.8, 76.5], "axis_of_b_in_HSE06": "0.00 1.00 0.00", "quadrupole_coupling_eQVzz/h_MHz": {"HSE06": -14.5, "DD-PBE0": -14.7, "r²SCAN": -12.0, "PBEsol": -7.17}, "η_in_HSE06": 0.32}, {"nucleus": "¹⁷O", "count": 2, "place_Å": "-1.62 1.20 1.11", "from_the_nearest_atom_with_the_most_spin_Å": 2.7, "neighbours": "1 Si at 1.63 Å, 1 Hf at 2.10 Å and 1 Ti at 2.26 Å", "spin_on_each_atom": {"HSE06": 0.021, "DD-PBE0": 0.019, "r²SCAN": 0.035, "PBEsol": 0.044}, "spin_in_its_sphere_in_HSE06": {"s": 0.001, "p": 0.02}, "isotropic_a_MHz": {"HSE06": -4.25, "DD-PBE0": -4.24, "r²SCAN": -6.01, "PBEsol": -3.4}, "core's_part_of_a_in_HSE06_MHz": 3.22, "axial_b_MHz": {"HSE06": -4.14, "DD-PBE0": -3.85, "r²SCAN": -6.17, "PBEsol": -7.2}, "principal_values_in_HSE06_MHz": [-12.5, -0.23, 0.03], "axis_of_b_in_HSE06": "0.78 -0.34 -0.53", "quadrupole_coupling_eQVzz/h_MHz": {"HSE06": 3.0, "DD-PBE0": 3.01, "r²SCAN": 2.6, "PBEsol": 2.41}, "η_in_HSE06": 0.61}, {"nucleus": "¹⁷O", "count": 2, "place_Å": "1.64 -2.05 -1.81", "from_the_nearest_atom_with_the_most_spin_Å": 2.85, "neighbours": "1 Si at 1.63 Å and 2 Hf at 2.11 to 2.29 Å", "spin_on_each_atom": {"HSE06": 0.018, "DD-PBE0": 0.017, "r²SCAN": 0.025, "PBEsol": 0.031}, "spin_in_its_sphere_in_HSE06": {"s": 0.001, "p": 0.017}, "isotropic_a_MHz": {"HSE06": -3.22, "DD-PBE0": -3.33, "r²SCAN": -3.93, "PBEsol": -1.61}, "core's_part_of_a_in_HSE06_MHz": 2.77, "axial_b_MHz": {"HSE06": -3.65, "DD-PBE0": -3.5, "r²SCAN": -4.66, "PBEsol": -5.05}, "principal_values_in_HSE06_MHz": [-10.5, 0.47, 0.38], "axis_of_b_in_HSE06": "0.64 -0.59 -0.49", "quadrupole_coupling_eQVzz/h_MHz": {"HSE06": 2.92, "DD-PBE0": 2.92, "r²SCAN": 2.61, "PBEsol": 2.34}, "η_in_HSE06": 0.92}, {"nucleus": "¹⁷⁷Hf", "count": 1, "place_Å": "1.73 0.00 -2.29", "from_the_nearest_atom_with_the_most_spin_Å": 2.41, "neighbours": "8 O at 2.10 to 2.41 Å", "spin_on_each_atom": {"HSE06": -0.008, "DD-PBE0": -0.008, "r²SCAN": -0.008, "PBEsol": -0.007}, "spin_in_its_sphere_in_HSE06": {"d": -0.007}, "isotropic_a_MHz": {"HSE06": -8.41, "DD-PBE0": -8.36, "r²SCAN": -8.19, "PBEsol": -6.96}, "axial_b_MHz": {"HSE06": -0.45, "DD-PBE0": -0.45, "r²SCAN": -0.48, "PBEsol": -0.32}, "principal_values_in_HSE06_MHz": [-9.31, -8.08, -7.86], "axis_of_b_in_HSE06": "-0.62 0.00 0.79"}, {"nucleus": "²⁹Si", "count": 1, "place_Å": "-1.61 0.00 2.21", "from_the_nearest_atom_with_the_most_spin_Å": 3.19, "neighbours": "4 O at 1.63 Å", "spin_on_each_atom": {"HSE06": -0.001, "DD-PBE0": -0.001, "r²SCAN": -0.002, "PBEsol": -0.002}, "isotropic_a_MHz": {"HSE06": 2.09, "DD-PBE0": 1.96, "r²SCAN": 3.69, "PBEsol": 4.21}, "axial_b_MHz": {"HSE06": -0.35, "DD-PBE0": -0.36, "r²SCAN": -0.3, "PBEsol": -0.23}, "principal_values_in_HSE06_MHz": [2.59, 2.29, 1.38], "axis_of_b_in_HSE06": "-0.53 0.00 0.85"}, {"nucleus": "²⁹Si", "count": 1, "place_Å": "-1.59 0.00 -3.71", "from_the_nearest_atom_with_the_most_spin_Å": 3.88, "neighbours": "4 O at 1.61 to 1.64 Å", "spin_on_each_atom": {"HSE06": 0.0, "DD-PBE0": 0.0, "r²SCAN": 0.0, "PBEsol": 0.0}, "isotropic_a_MHz": {"HSE06": 1.25, "DD-PBE0": 1.25, "r²SCAN": 1.26, "PBEsol": 0.73}, "axial_b_MHz": {"HSE06": -0.22, "DD-PBE0": -0.22, "r²SCAN": -0.19, "PBEsol": -0.14}, "principal_values_in_HSE06_MHz": [1.52, 1.42, 0.81], "axis_of_b_in_HSE06": "0.44 0.00 0.90"}], "agreement_between_methods": {"about": "Each is against HSE06. The overlap is 1 − Σ|s − s′|/Σ(|s| + |s′|) over all atoms, and is 1 where their spins are the same. The counts and the mean are over the shells above that have a principal value of 5 MHz or more in HSE06, and the mean is of the changes' sizes, in the principal value whose axis lies nearest to that of HSE06's largest. DD-PBE0 has nearly HSE06's share of exact exchange in this host, so their agreement is little test.", "DD-PBE0": {"overlap_of_the_atoms'_spins": 0.99, "shells_with_the_same_sign_of_a": "5 of 5", "same_strongest_shell": true, "mean_change_in_the_largest_principal_value_percent": 2}, "r²SCAN": {"overlap_of_the_atoms'_spins": 0.87, "shells_with_the_same_sign_of_a": "5 of 5", "same_strongest_shell": true, "mean_change_in_the_largest_principal_value_percent": 16}, "PBEsol": {"overlap_of_the_atoms'_spins": 0.67, "shells_with_the_same_sign_of_a": "5 of 5", "same_strongest_shell": true, "mean_change_in_the_largest_principal_value_percent": 26}}, "host_crystal": {"space_group": "I4_1/amd", "primitive_cell_Å": ["3.2906 3.2906 2.9854", "-3.2906 -3.2906 2.9854", "3.2906 -3.2906 -2.9854"], "supercell_matrix": [[3, 1, 1], [-1, 0, 2], [-2, -3, -2]], "nearest_image_Å": 13.7}, "run_times": ["a rough start in PBEsol or PBEsol+U, an HSE06 relaxation, and the couplings in HSE06 and then in the three other methods, in VASP (180 atoms): 16,632 s on 16 vCPUs (AMD EPYC)."]}